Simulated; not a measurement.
{"formula": "Li2Nb2OsIrGa2", "space_group": "P-4m2", "property": "Mössbauer parameters", "of": {"nucleus": "193Ir"}, "method": {"name": "r²SCAN", "program": "dft", "known_error": "These runs use's own PAW data, which differ from the ground state's."}, "notes": ["Spin–orbit coupling is left out, which can move the gradients at and beside Os and Ir. In our tests it moved some heavy elements' by next to nothing, and Bi's in Bi₂Se₃ by over half."], "values": {"sites": {"Ir": {"isomer_shift_mm_per_s": 1.16, "quadrupole_splitting_mm_per_s": -0.56, "Vzz_1e21_V_per_m2": -3.61, "asymmetry": 0, "Vzz_axis": "along c"}}}, "structure": {"cell": {"a": 4.342, "c": 6.124}, "sites": [["Li", "1a", 0, 0, 0], ["Li", "1c", 0.5, 0.5, 0.5], ["Nb", "2g", 0, 0.5, 0.2491], ["Os", "1b", 0.5, 0.5, 0], ["Ir", "1d", 0, 0, 0.5], ["Ga", "2g", 0, 0.5, 0.7544]], "relaxed_in": "r²SCAN", "starting_structure": "a calculated one from the Open Quantum Materials Database"}, "ground_state": {"method": "r²SCAN", "program": "dft", "energy_above_hull_meV_per_atom": 0, "magnetic_order": "none"}, "notes_on_the_results": {"notes": ["The parameters are for atoms at rest. Velocities are for the γ ray of 73 keV. The splitting has the sign of eQVzz, for the ground level's tabulated quadrupole moment Q of +751 mb (Stone, IAEA, INDC(NDS)-0833, 2021).", "By Löwdin's projections in the DFT code, Ir's d orbitals hold 7.98 electrons, and dxy + dx²−y² − (dxz + dyz)/2 − dz² is +0.01, with z along the axis of Vzz. These counts move charge from anions to cations, so they compare only between sites with like neighbours, and to about 0.03 electron. A positive imbalance makes Vzz more positive, but uneven p orbitals, which aren't counted, often outweigh it.", "The isomer shift is against Ir metal, from the density at the nucleus by a straight line that is fitted to the measured shifts of 7 sites. So few sites make the known error itself unsure, and five of them are complex ions, which we calculated in salts of our own choice."]}, "run_times": {"this_property": ["r²SCAN single point with electric field gradients (8 atoms, 3,388 k-points): 2.8 min on 4 vCPUs (Intel Xeon).", "r²SCAN single point with electric field gradients on a coarser k-mesh as a check (8 atoms, 1,694 k-points): 36 s on 4 vCPUs (Intel Xeon).", "r²SCAN single point (8 atoms, 768 k-points): 28 s on 4 vCPUs (Intel Xeon).", "Together these used 16 vCPU-minutes."]}}